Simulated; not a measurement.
{"formula": "Tl3V2Cl9", "space_group": "Cm", "property": "Bader charges", "method": {"name": "r²SCAN+U+rVV10 (U = 1 eV on V), with Bader's analysis of the density", "program": "our DFT code", "known_error": "In our tests on over 100 crystals, our DFT code's and VASP's mean charges of an element differed by 0.01 e in the median, and by about 0.3 e at most, in perchlorates, where our DFT code's match a calculation with all the electrons."}, "notes": ["A Bader charge is not an oxidation state: in a salt it's usually smaller, and in an alloy it also counts how the atoms share the space.", "Our own script averages the atoms' charges, and gives any maximum of the density on a bond between two like atoms of a non-metal or metalloid to those atoms.", "The values leave out spin–orbit coupling.", "The remaining notes are on the crystal's structure and ground state.", "In our tests on five chlorides and bromides, the gap in r²SCAN with a U was up to 1.5 eV too narrow.", "r²SCAN+U+rVV10 can choose the wrong magnetic order, or give one to a crystal that really has none.", "With a U, an order of the d orbitals can distort a crystal far more than it really does."], "caution": "The crystal's structure or ground state is in some doubt; see the notes after the results.", "values": {"mean_charges_e": {"Tl": 0.8, "V": 1.76, "Cl": -0.66}, "mean_basin_volumes_Å3": {"Tl": 30.1, "V": 9.1, "Cl": 27.2}}, "structure": {"cell": {"a": 11.916, "b": 6.862, "c": 17.297, "beta": 90.09}, "sites": [["Tl", "2a", 0, 0, 0], ["Tl", "2a", 0.0006, 0, 0.6321], ["Tl", "2a", 0.3298, 0, 0.3159], ["Tl", "2a", 0.3355, 0, 0.8201], ["Tl", "2a", 0.6655, 0, 0.1317], ["Tl", "2a", 0.6677, 0, 0.4998], ["V", "2a", 0.6673, 0, 0.7228], ["V", "2a", 0.6686, 0, 0.9064], ["V", "2a", 0.9971, 0, 0.2251], ["V", "2a", 0.9981, 0, 0.4065], ["Cl", "2a", 0.162, 0, 0.1539], ["Cl", "2a", 0.1637, 0, 0.4771], ["Cl", "2a", 0.5025, 0, 0.6538], ["Cl", "2a", 0.5039, 0, 0.9783], ["Cl", "2a", 0.8266, 0, 0.8152], ["Cl", "2a", 0.8385, 0, 0.316], ["Cl", "4b", 0.0763, 0.241, 0.3157], ["Cl", "4b", 0.0895, 0.2607, 0.8161], ["Cl", "4b", 0.2486, 0.2542, 0.6518], ["Cl", "4b", 0.2486, 0.2552, 0.9797], ["Cl", "4b", 0.4173, 0.2553, 0.152], ["Cl", "4b", 0.4189, 0.2552, 0.4797]], "relaxed_in": "r²SCAN+U+rVV10 (U = 1 eV on V)", "starting_structure": "a guess, made by putting other elements into another crystal's structure, and relaxing or resizing it with learned potentials"}, "ground_state": {"method": "r²SCAN+U+rVV10", "program": "our DFT code", "energy_above_hull_meV_per_atom": 0, "magnetic_order": "ferrimagnetic", "kind_of_order_is_decided_in_this_method": false}, "notes_on_the_results": {"notes": ["The remaining notes are on the crystal's structure and ground state.", "The crystal's structure is within 0.1 Å of space group Cmcm.", "The crystal's relaxation began in space group P6_3/mmc with 28 atoms in the primitive cell, and didn't keep that symmetry.", "The magnetic order is undecided, since the lowest states are too close to rank with confidence.", "The gap depends on the order: in r²SCAN+U+rVV10 and on the same k-points, another state, with opposed spins and no net moment, has a gap that is 0.17 eV wider."]}, "run_times": {"this_property": ["Our DFT code, r²SCAN+U+rVV10 single point with Bader charges (28 atoms, 64 k-points, spin-polarised): 4.8 min on 16 vCPUs (Intel Xeon)."]}}